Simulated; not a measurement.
{"formula": "CoTiO3", "space_group": "R-3", "property": "the optical frequencies, with the atoms that move in each", "method": {"name": "lattice dynamics at Γ, starting from the crystal as relaxed in PBE+D3", "program": "our DFT code", "run_in": "PBE+D3", "as_run": ["Our DFT code calculated the vibrations at Γ by perturbation theory in PBE+D3, for the relaxed crystal, in its magnetic order."], "in_general": "The harmonic frequencies at the zone centre of the primitive cell are calculated in the ground state's own method and magnetic order, for a metal or an insulator. They leave out the longitudinal shift, anharmonicity and the rest of the zone, so they can't show that a crystal is stable. Against 15 or more crystals' measurements, r²SCAN's and HSE06's highest frequency was typically 2 or 3% off, more if soft. Our DFT code gives the force constants, or VASP the forces on displaced atoms, from which our own scripts take them. The scripts impose the crystal's symmetry and the acoustic sum rule, and find the modes."}, "notes": ["Our DFT code calculated the vibrations at Γ by perturbation theory in PBE+D3, for the relaxed crystal, in its magnetic order."], "caution": "Some of these results are doubtful; see the notes after them.", "values": {"lowest_optical_vibration_at_Γ_in_cm⁻¹": 163, "highest_vibration_at_Γ_without_the_longitudinal_shift_in_cm⁻¹": 649}, "structure": {"cell": {"a": 5.033, "c": 13.873}, "sites": [["Co", "6c", 0, 0, 0.1477], ["Ti", "6c", 0, 0, 0.3551], ["O", "18f", 0.0184, 0.3654, 0.9199]], "relaxed_in": "PBE+D3", "starting_structure": "a measured one from the Crystallography Open Database"}, "notes_on_the_results": {"notes": ["Optical vibrations at Γ in cm⁻¹, each with the element that has the largest share of its kinetic energy: 163 (90% Co), 168 (×2, 87% Co), 223 (88% Ti), 224 (×2, 45% Ti), 249 (49% Co), 265 (×2, 95% O), 286 (×2, 75% O), 315 (×2, 53% Ti), 351 (54% O), 373 (99% O), 398 (×2, 94% O), 436 (×2, 70% O), 455 (98% O), 457 (70% O), 491 (×2, 87% O), 585 (×2, 87% O), 639 (95% O), 649 (99% O). In a polar crystal these are the transverse frequencies.", "Each element's frequency in cm⁻¹, if one of its atoms moved in every primitive cell, all in step, with the other atoms held, as a root mean square over sites and directions: Co 199, Ti 318 and O 430. The root mean square of all the frequencies at Γ, with the three acoustic ones as zero, is 373 cm⁻¹."], "on_the_method": {"caveats": ["D3's coefficients change steeply with this crystal's size, which may have given it a false cell, energy, modulus or magnetic order."]}}, "run_times": {"this_calculation": ["Our DFT code, PBE+D3 DFPT Γ-point phonons with their ground state (20 atoms, 242 k-points, spin-polarised): 45 min on 16 vCPUs (Intel Xeon)."]}}